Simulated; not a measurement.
{"formula": "NaTa3O8", "space_group": "Ibam", "property": "point defect", "of": {"defect": "F on O's site", "site": ["O", "8j", 0.0112, 0.8272, 0]}, "method": {"name": "r²SCAN supercell at one k-point, searched from several starting structures in PBEsol, corrected for its size, and set against HSE06's band edges", "program": "VASP 6.6.1, with our DFT code for the band edges and the permittivity, and pydefect 0.10.1 for the correction"}, "notes": ["Charges from +1 to −1 were calculated, in a supercell of 96 atoms whose images lie 10.1 Å apart. There, at one mean-value k-point, away from Γ, VASP relaxed twelve defect structures with PBEsol, and then, with r²SCAN, the best at each charge that the defect held. A relaxation stops, often at its first step in the second functional, once it is predicted to gain under 4 meV more in the first or 8 meV in the second, and that gain is counted. One that runs out of steps may have up to 50 meV left. The size correction (after Kumagai and Oba) uses a static permittivity of 22 to 74 by axis. Of three sites it is on the one that is lowest at a charge of +1, by 0.10 and 0.53 eV in PBEsol. Its other charges were started only there, and on another site its levels may differ.", "Only the nearest neighbours are listed, so longer bonds may be left out. In such a compound of Ta, HSE06's gap may be too wide as well as too narrow, and the levels' depths err with it. The edges' error also passes into the formation energies of charged states, and of those with a shallow or localised carrier.", "The remaining notes are on the crystal's structure and ground state.", "A real form can lie above another if it is made at high pressure or temperature. DFT can also misrank two forms, as r²SCAN puts rutile above anatase, and hcp Co above bcc.", "In a wide-gap oxide of Ti, V, Nb, Ta, Mo or W, the gap in r²SCAN is typically 0 to 15% below the measured edge of absorption, by our tests."], "caution": "Some of these results are doubtful; see the notes after them.", "structure": {"cell": {"a": 7.244, "b": 10.411, "c": 7.024}, "sites": [["Na", "4a", 0, 0, 0.25], ["Ta", "4b", 0.5, 0, 0.25], ["Ta", "8j", 0.2395, 0.2628, 0], ["O", "8j", 0.0112, 0.8272, 0], ["O", "8j", 0.115, 0.4298, 0], ["O", "16k", 0.1947, 0.358, 0.2968]], "relaxed_in": "r²SCAN", "starting_structure": "a measured one from the Crystallography Open Database"}, "values": {"host_band_gap_eV": 4.23, "stable_charges": [1, 0], "further_charges_may_be_stable": true, "transition_levels": [{"charges": "+1/0", "above_valence_band_eV": null, "below_conduction_band_eV": null}], "formation_energy_with_fermi_level_at_valence_band_top_eV": {"+1": -3.43, "0": null}, "formation_energy_with_fermi_level_in_mid_gap_eV": -1.31, "growth_for_these_energies": {"favours_the_defect": "most", "chemical_potentials_from_elements_at_0_K_eV": {"F": -4.38, "O": -4.06}, "in_equilibrium_with": ["the phases into which the crystal would decompose, in its place", "solid Ta₂O₅ (structure by analogy)", "solid Na₂Ta₄O₁₁ from the Materials Project", "solid NaTa₄O₈ from the Materials Project", "solid NaTaO₂F₂ (structure by analogy)"]}}, "ground_state": {"method": "r²SCAN", "program": "our DFT code", "energy_above_hull_meV_per_atom": 8, "magnetic_order": "none"}, "notes_on_the_results": {"notes": ["Aligned by the mean electrostatic potential, HSE06's valence-band top lies 0.71 eV below r²SCAN's, and its conduction-band bottom 0.33 eV above r²SCAN's, whose gap is 3.20 eV with the supercell's settings. These values leave out spin–orbit coupling, which hardly changes the ground state's gap. Unless it is said below, a deep level stays put while those edges move, so its depth changes by that edge's shift.", "The level (+1/0) isn't settled: at a charge of 0, the search for a trapped electron found only one that has at most a quarter of its orbital on any one atom, and whose depth this method can't give. It isn't known whether the defect can turn negative.", "At a charge of +1, it has 2 Ta at 2.12 to 2.26 Å and 2 Na at 2.50 Å, where O had 2 Ta at 1.93 to 2.04 Å and 2 Na at 2.52 Å.", "These energies put the crystal 6 meV per atom above its competing phases of other formulas, which is within the functional's error, so it is taken as level with them, which narrows the chemical potentials' range or fixes them.", "At a charge of −1 the extra electrons spread widely from each of the search's usual starting structures that settled in PBEsol, whose conduction band lies too low. So four distorted starting structures were relaxed again at a k-point where that band lies 0.41 eV higher. None gave a settled structure with those electrons localised in the gap. A DX centre isn't ruled out.", "These further numbers aren't settled. At a charge of 0 the search for a trapped electron found one that is bound by 0.29 eV, but only 23% of it lies on its leading atom. The distortion that traps the electron costs 0.46 eV, so that its light would peak at 3.48 eV.", "These numbers aren't settled, and are only for information. With the Fermi level at the valence-band top, the formation energy came out at 0.79 eV or less at a charge of 0. A bound isn't a run's energy, but that of the next charge with a weakly bound carrier added.", "F₂ and O₂ are taken as no richer than at 1000 K and 1 bar, and all else is at 0 K. With the Fermi level less than 3.43 eV above the valence-band top its energy is below zero, so it would form until it had pushed the Fermi level back.", "The remaining notes are on the crystal's structure and ground state.", "The crystal lies 8 meV per atom above another structure of this formula, one built by analogy with a form of LiTa₃O₈, in space group C2/c."], "on_the_method": {"known_error": "Twenty donors' levels were 0.15 eV from measured ones on average, but the seven deeper than 0.1 eV were 0.4 off and the worst 1.4; formation energies were 0.5 eV off for Schottky and Frenkel pairs, nearly all in halides, and a like calculation of neutral oxygen vacancies was 0.8 eV off."}}, "run_times": {"this_property": ["Our DFT code, r²SCAN single point (24 atoms, 48 k-points): 17 s on 4 vCPUs (Intel Xeon Platinum 8488C).", "Our DFT code, HSE06 single point with band energies (24 atoms, 3×3×3 k-mesh, bands at 3 k-points): 69 s on 16 vCPUs (Intel Xeon).", "Our DFT code, r²SCAN single point with band energies (24 atoms, 4×4×4 k-mesh, bands at 4 k-points): 18 s on 4 vCPUs (Intel Xeon).", "Our DFT code, r²SCAN DFPT Γ-point phonons, permittivity and Born charges with their ground state (24 atoms, 48 k-points, further k-points of its own for the field's response): 2.7 min on 4 vCPUs (Intel Xeon 6975P-C).", "pydefect, finite-size charge corrections, 17 runs: 2 to 3 s each on 4 vCPUs (AMD EPYC), summing to 44 s.", "Its runs, timed or not, include those on the perfect crystal, and any on an element, but not those behind its hull of competing phases."]}}